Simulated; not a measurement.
{"compound": "Fe(C17H23)2", "formula": "C34H46Fe", "g_per_mol": 510.6, "ligands_with_charges_guessed_from_their_bond_lengths": {"C17H23": "Cc1ccc(C)[c-]2c(C(C)C)cc(C(C)C)c12, bound by 5 C"}, "crystal": "The start is a measured structure (at 150 K, McGovern et al., 2012, doi:10.1021/om2011563; COD 4079005). As it's used here, it's in P-1 and is made of molecules, with 4 C34H46Fe in a primitive cell.", "method": "Plane-wave PAW DFT in VASP 6.6.1, at 520 eV, without spin–orbit coupling. rev-vdW-DF2 relaxed the crystal, with its cell and in its starting symmetry unless a mode at Γ proved clearly unstable, and the free molecule. r²SCAN-D4, r²SCAN+rVV10 and, in all but the dearest crystals, PBE0-D4 are single points on those structures. The compound is taken to stay this crystal and to evaporate whole: melting, other crystal forms, the loss of a ligand and decomposition weren't calculated, so a value doesn't show that it can be sublimed. Each molecule is in a cube that keeps it over 9 Å from its images, with a dipole correction. The crystal's k-mesh is 2×1×1 for its energies, in a primitive cell of 11.6×14.7×16.1 Å, and repeats over at least 10.5 Å for its relaxation. PBE0's exact exchange is cut off at 7 Å in both phases. No larger or smaller molecule was tried in the vapour. Its vibrations weren't calculated, so it has no vapour pressure, and the crystal's stability is untested.", "known_errors": ["In a check against measurements, rev-vdW-DF2 met our marks for enthalpies and temperatures, but missed our mark for changes between like compounds. They're mostly halides, carbonyls, cyclopentadienyls and β-diketonates, with no amide or alkoxide. Some vibrations, single points and gases' shapes were redone after its first scores.", "On 69 measured crystals the enthalpy's mean error was 13% in rev-vdW-DF2, 13% in r²SCAN-D4, 19% in r²SCAN+rVV10 and 11% in PBE0-D4, with biases of +8%, +3%, +17% and +3%. Part of that is the measurements', as two of one compound differ by 13% on average, in the 39 that have several. In rev-vdW-DF2 the change between 92 like pairs was off by 14 kJ/mol (81% of its mean size), with the right sign in 40 of the 53 changes of 10 kJ/mol or more.", "On 29, the kelvins at which a measured pressure is reached were off by 8%, 12%, 8% and 12%, in that order of methods, and the pressures by a mean 1.0, 1.6, 1.0 and 1.7 powers of ten. For the 16 metal-organics, hypothetical packings included, log10 of the calculated pressure over the measured one averaged +1.2, +1.9, +0.1 and +2.4, and 9 M(acac)3's entropies of sublimation were 12 to 20% too high, which r²SCAN+rVV10's high enthalpies offset.", "Hypothetical packings were off by 24% in 25 enthalpies and 15% in 6 temperatures, in rev-vdW-DF2. The worst temperature, ZrBr4's, was off by -44%.", "A second DFT program, our DFT code, repeated 44 early crystals' static energies on the same structures. It differed by a mean 1.5% in r²SCAN+rVV10, but was always lower in rev-vdW-DF2: by 4 to 7% for compounds with carbon, and by up to 18% for halides.", "In small crystals, 680 eV (six tested) or finer grids (five) moved the static energies by 0.6% at most. Another 3 Å on the least vacuum and the mesh's least repeat (eleven) moved them by up to 0.3%, or 2% in SbI3. A larger cell for the vibrations moved six crystals' entropies by up to 1.6%, and their lowest optical modes by up to 7%, but in 39 whose first cell had forces of over 0.04 eV/Å it moved the entropy by up to 6%, and in 17 of those a low mode by 10 to 58%. ", "For a random 30 early molecules of over 35 atoms, a longer search of the gas's shapes, from another seed, gained at most 0.6 kJ/mol (0.3% of the static energy). "], "spin": {"net_unpaired_electrons": "0", "about": "The lowest that was found in r²SCAN, for the molecule in its starting shape. It's held in both phases, with the crystal's molecules parallel.", "others_in_kJ_per_mol_above_it": {"2": 93, "4": 194}}, "sublimation": [{"change": "Fe(C17H23)2, crystal → Fe(C17H23)2, gas", "static_energy_kJ_per_mol": {"rev-vdW-DF2": 152.3, "r²SCAN-D4": 132.5, "r²SCAN+rVV10": 158.2, "PBE0-D4": 126.4, "range": "31.8 kJ/mol, 22% of their mean size"}, "enthalpy_at_298_K_kJ_per_mol_guessed_as_2RT_less": {"rev-vdW-DF2": 147.4, "r²SCAN-D4": 127.5, "r²SCAN+rVV10": 153.2, "PBE0-D4": 121.4, "range": "31.8 kJ/mol, 23% of their mean size"}}], "parts_of_the_first_static_energy_kJ_per_mol": {"parting_the_rigid_molecules_in_rev-vdW-DF2": 157.7, "their_relaxing_in_the_gas_in_rev-vdW-DF2": -5.4, "the_D4_term_of_r²SCAN-D4": 100.1, "the_D4_term_of_PBE0-D4": 154.2}, "in_rev-vdW-DF2": {"mean_bonds_Å": {"measured": {"Fe–C": 2.088}, "relaxed_crystal": {"Fe–C": 2.075}, "gas": {"Fe–C": 2.075}}, "crystal": {"density_g_per_cm3": 1.242, "short_contacts_between_molecules_Å": {"C···H": 2.66, "H···H": 2.13, "C···C": 3.44}, "space_group": "P-1", "hall_symbol": "-P 1", "cell_Å_and_degrees": [11.598, 14.743, 16.05, 90.72, 95.83, 90.458], "fractional_sites": "Fe 0.7305 0.9791 0.2909; Fe 0.2512 0.4759 0.2070; C 0.6961 0.8499 0.0759; C 0.6469 0.7850 0.1273; C 0.6134 0.1384 0.1069; C 0.5284 0.0681 0.0971; C 0.7757 0.9145 0.1074; C 0.6741 0.7825 0.2128; C 0.6792 0.1566 0.1817; C 0.5057 0.0118 0.1613; C 0.8208 0.9835 0.0500; C 0.6147 0.7157 0.2642; C 0.7700 0.2304 0.1873; C 0.4186 0.9360 0.1455; C 0.0798 0.9747 0.1854; C 0.0422 0.0906 0.2942; C 0.8894 0.7245 0.4061; C 0.8286 0.8558 0.4933; C 0.6958 0.2625 0.3969; C 0.8338 0.1500 0.4688; C 0.3560 0.9771 0.3524; C 0.5026 0.8774 0.4307; C 0.9854 0.0315 0.2219; C 0.8035 0.8033 0.4104; C 0.7740 0.1803 0.3844; C 0.4692 0.9240 0.3470; C 0.8927 0.9350 0.3323; C 0.6418 0.0369 0.3811; C 0.8113 0.9126 0.1960; C 0.7598 0.8467 0.2491; C 0.6552 0.1027 0.2521; C 0.5686 0.0298 0.2418; C 0.8937 0.9679 0.2490; C 0.8099 0.8625 0.3347; C 0.7016 0.1058 0.3394; C 0.5617 0.9884 0.3227; C 0.3215 0.6731 0.3739; C 0.4125 0.6119 0.3985; C 0.2989 0.3510 0.4211; C 0.3464 0.2849 0.3693; C 0.2649 0.6739 0.2942; C 0.4510 0.5483 0.3445; C 0.2167 0.4124 0.3905; C 0.3170 0.2791 0.2840; C 0.1683 0.7398 0.2734; C 0.5440 0.4828 0.3747; C 0.1719 0.4821 0.4480; C 0.3706 0.2074 0.2334; C 0.2603 0.7398 0.0689; C 0.1522 0.6039 0.0050; C 0.6339 0.4862 0.1698; C 0.4989 0.3750 0.0927; C 0.9344 0.5687 0.2052; C 0.9090 0.4583 0.3195; C 0.1694 0.3461 0.0034; C 0.0982 0.2171 0.0862; C 0.1927 0.6534 0.0872; C 0.5207 0.4318 0.1737; C 0.9976 0.5174 0.2785; C 0.1876 0.2950 0.0862; C 0.3451 0.5278 0.1176; C 0.0924 0.4227 0.1670; C 0.3045 0.6108 0.2342; C 0.3985 0.5481 0.2593; C 0.1783 0.4064 0.3023; C 0.2312 0.3415 0.2482; C 0.2697 0.5956 0.1458; C 0.4220 0.4954 0.1857; C 0.0914 0.4568 0.2506; C 0.1791 0.3543 0.1629; H 0.6685 0.8486 0.0086; H 0.5832 0.7361 0.0976; H 0.6282 0.1783 0.0521; H 0.4800 0.0580 0.0356; H 0.9149 0.9781 0.0462; H 0.7772 0.9746 0.9862; H 0.8040 0.0531 0.0712; H 0.5526 0.6737 0.2238; H 0.5660 0.7496 0.3110; H 0.6763 0.6698 0.2992; H 0.7753 0.2607 0.1255; H 0.8567 0.2047 0.2094; H 0.7512 0.2854 0.2311; H 0.3848 0.9335 0.0788; H 0.3440 0.9434 0.1824; H 0.4586 0.8701 0.1612; H 0.1250 0.9336 0.2353; H 0.0437 0.9278 0.1353; H 0.1446 0.0188 0.1598; H 0.1039 0.1398 0.2719; H 0.0915 0.0487 0.3416; H 0.9779 0.1289 0.3258; H 0.8669 0.6814 0.3502; H 0.8899 0.6819 0.4621; H 0.9779 0.7510 0.4024; H 0.9174 0.8838 0.5002; H 0.8205 0.8106 0.5466; H 0.7684 0.9125 0.4977; H 0.6513 0.2853 0.3370; H 0.7467 0.3201 0.4264; H 0.6280 0.2443 0.4374; H 0.7697 0.1337 0.5128; H 0.8905 0.2046 0.4974; H 0.8866 0.0892 0.4616; H 0.2849 0.9310 0.3658; H 0.3678 0.0287 0.4030; H 0.3286 0.0130 0.2942; H 0.5850 0.8412 0.4311; H 0.4350 0.8280 0.4432; H 0.5111 0.9268 0.4831; H 0.9462 0.0763 0.1724; H 0.7162 0.7729 0.4087; H 0.8416 0.2025 0.3454; H 0.4525 0.8708 0.2983; H 0.9471 0.9614 0.3866; H 0.6558 0.0235 0.4478; H 0.2937 0.7205 0.4207; H 0.4524 0.6152 0.4633; H 0.3292 0.3531 0.4881; H 0.4094 0.2369 0.3984; H 0.1565 0.7830 0.3283; H 0.0849 0.7053 0.2545; H 0.1852 0.7848 0.2217; H 0.6211 0.4878 0.3400; H 0.5119 0.4122 0.3676; H 0.5723 0.4954 0.4415; H 0.2201 0.4788 0.5106; H 0.0791 0.4723 0.4557; H 0.1823 0.5512 0.4243; H 0.4285 0.1648 0.2746; H 0.4227 0.2362 0.1863; H 0.3048 0.1624 0.1992; H 0.2927 0.7764 0.1268; H 0.2058 0.7865 0.0290; H 0.3364 0.7214 0.0364; H 0.1032 0.5415 0.0157; H 0.2265 0.5847 0.9710; H 0.0967 0.6482 0.9637; H 0.6246 0.5330 0.1163; H 0.7061 0.4401 0.1610; H 0.6579 0.5274 0.2264; H 0.4141 0.3405 0.0874; H 0.5662 0.3231 0.0908; H 0.5023 0.4179 0.0371; H 0.9950 0.6068 0.1701; H 0.8717 0.6171 0.2271; H 0.8854 0.5215 0.1607; H 0.8661 0.4105 0.2725; H 0.8417 0.5007 0.3439; H 0.9501 0.4179 0.3713; H 0.0846 0.3796 0.9960; H 0.2366 0.3984 0.9990; H 0.1724 0.2985 0.9503; H 0.1143 0.1754 0.1424; H 0.1012 0.1730 0.0304; H 0.0097 0.2442 0.0856; H 0.1154 0.6740 0.1173; H 0.5322 0.3850 0.2271; H 0.0360 0.5673 0.3255; H 0.2741 0.2640 0.0900; H 0.3431 0.5033 0.0533; H 0.0358 0.4462 0.1136"}, "gas": {"Fe(C17H23)2": {"search": "The learned potential OrbMol-v2 relaxed 40 shaken starts, with any groups turned, and no other isomer tried. DFT relaxed the shape that it has in the crystal's start, and the potential's lowest. They ended within 0.3 kJ/mol.", "ligand_atoms_at_bonding_distance": "Fe has 10 C", "dipole_D": 0.7, "structure_Å": "Fe -0.226 -0.023 0.235; C 1.899 -1.774 -2.580; C 0.597 -2.159 -3.004; C 2.754 2.496 -0.475; C 2.314 2.199 -1.795; C 2.188 -1.442 -1.277; C -0.483 -2.197 -2.153; C 1.949 2.344 0.631; C 1.038 1.767 -2.073; C 3.571 -0.989 -0.901; C -1.836 -2.591 -2.680; C 2.493 2.657 1.998; C 0.650 1.414 -3.482; C 2.949 -2.615 2.163; C 1.837 -0.796 3.469; C -2.446 -3.937 0.684; C -3.307 -1.784 1.662; C -0.957 3.595 2.849; C -1.686 1.281 3.522; C -2.527 2.658 -2.601; C -3.604 0.618 -1.635; C 2.252 -1.244 2.063; C -2.508 -2.407 0.513; C -0.636 2.090 2.752; C -2.267 1.242 -2.048; C -0.265 -1.595 1.531; C -1.665 1.401 0.473; C 1.114 -1.542 -0.324; C -0.235 -1.887 -0.767; C 0.591 1.923 0.398; C 0.127 1.667 -0.964; C 1.081 -1.353 1.117; C -1.099 -1.877 0.400; C -0.532 1.712 1.294; C -1.287 1.332 -0.903; H 2.698 -1.727 -3.326; H 0.447 -2.416 -4.057; H 3.782 2.842 -0.334; H 3.027 2.303 -2.618; H 4.073 -1.687 -0.212; H 4.197 -0.900 -1.802; H 3.543 -0.004 -0.412; H -1.768 -2.827 -3.752; H -2.574 -1.782 -2.562; H -2.243 -3.477 -2.167; H 1.914 3.444 2.508; H 3.533 3.005 1.919; H 2.484 1.773 2.655; H 1.528 1.477 -4.141; H -0.124 2.085 -3.888; H 0.260 0.387 -3.536; H 2.267 -3.347 2.627; H 3.231 -3.010 1.176; H 3.857 -2.550 2.785; H 1.241 0.125 3.447; H 2.727 -0.620 4.094; H 1.236 -1.574 3.968; H -1.868 -4.412 -0.123; H -3.458 -4.373 0.692; H -1.954 -4.192 1.638; H -4.331 -2.189 1.676; H -3.368 -0.692 1.566; H -2.851 -2.014 2.638; H -0.224 4.201 2.296; H -0.965 3.928 3.899; H -1.951 3.799 2.416; H -2.698 1.455 3.122; H -1.695 1.582 4.581; H -1.482 0.203 3.470; H -3.031 3.270 -1.834; H -1.597 3.174 -2.874; H -3.178 2.618 -3.490; H -4.150 1.281 -0.943; H -3.468 -0.350 -1.135; H -4.246 0.467 -2.517; H 2.974 -0.510 1.665; H -3.050 -2.196 -0.422; H 0.337 1.923 3.239; H -1.831 0.625 -2.852; H -0.610 -1.566 2.562; H -2.673 1.236 0.847"}}}, "run_times": ["r²SCAN single point on a molecule, to choose its spin, in VASP, 3 runs (81 atoms): 81 to 325 s each on 32 vCPUs (AMD EPYC, Intel Xeon).", "rev-vdW-DF2 relaxation of a crystal and its cell in VASP (324 atoms): 4,787 s on 32 vCPUs (Intel Xeon).", "single points on a crystal, up to r²SCAN+rVV10, in VASP (324 atoms): 3,276 s on 32 vCPUs (Intel Xeon).", "single points on a crystal, up to PBE0, in VASP (324 atoms): 8,234 s on 32 vCPUs (AMD EPYC).", "rev-vdW-DF2 single point on a molecule in its crystal's shape, in VASP, 2 runs (81 atoms): 250 to 303 s each on 32 vCPUs (AMD EPYC).", "a search of a molecule's shapes, with the learned potential OrbMol-v2 (81 atoms): 657 s on 8 vCPUs (AMD EPYC).", "rev-vdW-DF2 relaxation of a molecule in VASP, 2 runs (81 atoms): 730 to 1,236 s each on 32 vCPUs (AMD EPYC).", "single points on a molecule, up to r²SCAN+rVV10, in VASP (81 atoms): 893 s on 32 vCPUs (AMD EPYC).", "single points on a molecule, up to PBE0, in VASP (81 atoms): 643 s on 32 vCPUs (AMD EPYC)."]}